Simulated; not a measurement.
{"formula": "K2CdNiF6", "space_group": "Fm-3m", "property": "orbital make-up of the electronic states", "method": {"name": "r²SCAN+U (U = 2.4 eV on Ni), with Löwdin's projections of the states", "program": "our DFT code", "known_error": "In our tests on eleven compounds of Cr to Ni, VASP's U, which acts on other orbitals than our DFT code's, gave the d states 1 to 9 points more of the valence edge, in one made the lowest empty state another band's, and moved the d states' centre up by up to 0.4 eV and the anion's p down by up to 0.6 in the five where those were compared, while another choice of orbitals often changes a share by 10 to 60% of itself."}, "notes": ["Our DFT code projects the states on free atoms' orbitals, made orthogonal by Löwdin's method, and our own script averages over energy, so counts and shares are approximate.", "A shell's centre is the mean energy of the middle 80% of its filled states, over all its element's atoms, and its marks are the means around their 10% and 90% points. Its count includes its share of the bonds, so a formally empty shell has one too.", "What a shell has below the lowest energy that is counted, as in the 2s bands of N, O and F, is left out, so its count can be short.", "In our tests against measurement (in arXiv:1505.05245 and arXiv:2007.11150), r²SCAN put the d states of Zn and Cd 1.6 to 3.2 eV too high.", "Energies are from the valence-band top, and states are counted down to −12 eV, or −17 for K 3p and Cd 4d. A shell may have gaps between its marks, so its centre is a mean and needn't be a level. Weight in a distant band can pull a mark far out, and the centre too.", "The U lowers the filled states of the shell that it acts on and raises the empty ones, so these figures depend on its size.", "The shares of the highest filled and the lowest empty state are means over any states that are degenerate with them. Those within 0.3 eV can differ, since a flatter band nearby can outweigh that state.", "The remaining notes are on the crystal's structure and ground state.", "In our tests on five chlorides and bromides, the gap in r²SCAN with a U was up to 1.5 eV too narrow. We have tested no fluoride, whose gap may be several eV too narrow.", "r²SCAN+U can choose the wrong magnetic order, or give one to a crystal that really has none."], "caution": "Some of these results are doubtful; see the notes after them.", "structure": {"cell": {"a": 8.383}, "sites": [["K", "8c", 0.25, 0.25, 0.25], ["Cd", "4a", 0, 0, 0], ["Ni", "4b", 0.5, 0.5, 0.5], ["F", "24e", 0.2618, 0, 0]], "relaxed_in": "r²SCAN+U (U = 2.4 eV on Ni)", "starting_structure": "a guess, made by putting other elements into a known structure and scaling its cell"}, "values": {"filled_shells": {"K 3p": {"electrons_per_atom": 6.0, "centre_eV": -11.46, "lower_mark_eV": -11.5, "upper_mark_eV": -11.4}, "Cd 4d": {"electrons_per_atom": 9.9, "centre_eV": -5.95, "lower_mark_eV": -6.7, "upper_mark_eV": -2.9}, "Ni 3d": {"electrons_per_atom": 8.1, "centre_eV": -1.75, "lower_mark_eV": -4.5, "upper_mark_eV": -0.5}, "F 2p": {"electrons_per_atom": 5.8, "centre_eV": -2.9, "lower_mark_eV": -5.0, "upper_mark_eV": -1.6}}, "shares_within_0.3_eV_of_the_valence_band_top_percent": {"F 2p": 58, "Ni 3d": 33, "Cd 4d": 8, "the rest": 1}, "shares_within_0.3_eV_of_the_conduction_band_bottom_percent": {"F 2p": 4, "Ni 3d": 1, "the rest": 96}, "shares_of_the_highest_filled_state_percent": {"F 2p": 60, "Ni 3d": 31, "Cd 4d": 9, "the rest": 1}, "shares_of_the_lowest_empty_state_percent": {"F 2p": 2, "the rest": 98}}, "ground_state": {"method": "r²SCAN+U", "program": "our DFT code", "energy_above_hull_meV_per_atom": 13, "magnetic_order": "antiferromagnetic"}, "notes_on_the_results": {"notes": ["The highest energy at which K 3p holds most of the states is −11.35 eV, and the next band begins 4.35 eV above that.", "The rest of the states lies in shells that aren't named, such as most elements' outer s, or in no orbital, as between the atoms. At the conduction-band bottom it is so large that the named shells are a poor description. Most metals' empty p shells aren't projected on, so their neighbours' counts and shares take in part of that weight.", "The remaining notes are on the crystal's structure and ground state.", "In rougher runs, whose k-points may differ, another magnetic order lies only 1.1 meV per Ni above the one that is given, and has a gap in r²SCAN+U that is about 0.3 eV wider."]}, "run_times": {"this_property": ["Our DFT code, r²SCAN+U single point with density of states (20 atoms, 75 k-points, 700-point k-mesh for the density of states, spin-polarised): 44 s on 16 vCPUs (Intel Xeon)."]}}